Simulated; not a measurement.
{"formula": "Cs2Fe2Br7", "space_group": "Cm", "property": "orbital make-up of the electronic states", "method": {"name": "r²SCAN+U+rVV10 (U = 2.5 eV on Fe), with Löwdin's projections of the states", "program": "our DFT code", "known_error": "In our tests on eleven compounds of Cr to Ni, VASP's U, which acts on other orbitals than our DFT code's, gave the d states 1 to 9 points more of the valence edge, in one made the lowest empty state another band's, and moved the d states' centre up by up to 0.4 eV and the anion's p down by up to 0.6 in the five where those were compared, while another choice of orbitals often changes a share by 10 to 60% of itself."}, "notes": ["Our DFT code projects the states on free atoms' orbitals, made orthogonal by Löwdin's method, and our own script averages over energy, so counts and shares are approximate.", "A shell's centre is the mean energy of the middle 80% of its filled states, over all its element's atoms, and its marks are the means around their 10% and 90% points. Its count includes its share of the bonds, so a formally empty shell has one too.", "Energies are from the valence-band top, and states are counted down to −12 eV, or −17 for Cs 5p and Br 4p. A shell may have gaps between its marks, so its centre is a mean and needn't be a level. Weight in a distant band can pull a mark far out, and the centre too.", "The U lowers the filled states of the shell that it acts on and raises the empty ones, so these figures depend on its size.", "The shares of the highest filled and the lowest empty state are means over any states that are degenerate with them. Those within 0.3 eV can differ, since a flatter band nearby can outweigh that state.", "The rest of the states lies in shells that aren't named, such as most elements' outer s, or in no orbital, as between the atoms. Most metals' empty p shells aren't projected on, so their neighbours' counts and shares take in part of that weight.", "The empty d shell of Cs isn't projected on, so the other atoms' shares take in part of that weight.", "These states are calculated without spin–orbit coupling, which would split Br 4p and Cs 5p.", "The remaining notes are on the crystal's structure and ground state.", "In our tests on five chlorides and bromides, the gap in r²SCAN with a U was up to 1.5 eV too narrow.", "r²SCAN+U+rVV10 can choose the wrong magnetic order, or give one to a crystal that really has none.", "With a U, an order of the d orbitals can distort a crystal far more than it really does."], "caution": "The crystal's structure or ground state is in some doubt; see the notes after the results.", "values": {"filled_shells": {"Cs 5p": {"electrons_per_atom": 6.0, "centre_eV": -7.0, "lower_mark_eV": -7.1, "upper_mark_eV": -6.9}, "Fe 3d": {"electrons_per_atom": 6.1, "centre_eV": -4.67, "lower_mark_eV": -6.5, "upper_mark_eV": -0.9}, "Br 4p": {"electrons_per_atom": 5.6, "centre_eV": -1.75, "lower_mark_eV": -3.4, "upper_mark_eV": -0.8}}, "shares_within_0.3_eV_of_the_valence_band_top_percent": {"Fe 3d": 78, "Br 4p": 14, "the rest": 8}, "shares_within_0.3_eV_of_the_conduction_band_bottom_percent": {"Fe 3d": 72, "Br 4p": 25, "the rest": 3}, "shares_of_the_highest_filled_state_percent": {"Fe 3d": 78, "Br 4p": 14, "the rest": 8}, "shares_of_the_lowest_empty_state_percent": {"Fe 3d": 69, "Br 4p": 28, "the rest": 3}}, "structure": {"cell": {"a": 12.222, "b": 12.498, "c": 6.419, "beta": 121.54}, "sites": [["Cs", "4b", 0, 0.2047, 0], ["Fe", "2a", 0.2304, 0, 0.6074], ["Fe", "2a", 0.721, 0, 0.3497], ["Br", "2a", 0.2581, 0, 0.2681], ["Br", "2a", 0.5013, 0, 0.0273], ["Br", "2a", 0.7347, 0, 0.7282], ["Br", "4b", 0.18, 0.1735, 0.6886], ["Br", "4b", 0.3159, 0.3421, 0.3172]], "relaxed_in": "r²SCAN+U+rVV10 (U = 2.5 eV on Fe)", "starting_structure": "a calculated one from the Alexandria database"}, "ground_state": {"method": "r²SCAN+U+rVV10", "program": "our DFT code", "energy_above_hull_meV_per_atom": 86, "magnetic_order": "antiferromagnetic"}, "notes_on_the_results": {"notes": ["The highest energy at which Cs 5p holds most of the states is −6.92 eV, and the next band begins 0.35 eV above that.", "The remaining notes are on the crystal's structure and ground state.", "The crystal's relaxation moved far from the starting structure.", "The crystal's relaxation began in space group C2/m with 11 atoms in the primitive cell, and didn't keep that symmetry.", "The electrons with a U may settle in several states, and this is the lowest that a search found in this cell."]}, "run_times": {"this_property": ["Our DFT code, r²SCAN+U+rVV10 single point with density of states (22 atoms, 3×3×3 k-mesh, 245-point k-mesh for the density of states, spin-polarised): 5.8 min on 16 vCPUs (Intel Xeon)."]}}